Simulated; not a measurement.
{"formula": "CsTmCdTe3", "space_group": "Cmcm", "property": "relaxed structure and ground state", "method": {"name": "revPBE+D3", "program": "our DFT code", "in_general": "The crystal is relaxed with density functional theory in our DFT code, a plane-wave PAW code, using revPBE+D3, with spin. That is revPBE, a GGA functional, with the D3(BJ) correction for dispersion forces. DFT starts from a learned potential's guess (PET-MAD or PET-OMat) where that lies near the starting structure, and from the starting structure too where the guess goes far. A few collinear magnetic orders are tried wherever a moment survives, and the relaxation keeps the starting symmetry unless such an order lowers it. All this is at 0 K, for perfectly ordered crystals, without zero-point energy, spin–orbit coupling or a Hubbard U.", "caveats": ["Tm's empty 4f level may really lie below the conduction band, and narrow the gap.", "Holding 4f in the core can leave false steps in formation energy against La and Lu, which keep it in the valence. We haven't measured them in revPBE+D3. A frozen 4f shell overstates the lanthanides' contraction. In our r²SCAN tests against measured cells, insulators' volumes were typically 2% too large with Pr or Nd and 1 to 2% too small with Dy to Tm, against 0.5% too large with Y, La or Lu.", "Spin–orbit coupling, which is left out, may narrow this gap. In our tests on 257 tellurides, pooled over methods from PBE and r²SCAN to hybrids and G₀W₀, it took 0.2 eV off the gap in the median, and up to 0.6.", "Our PAW files hold the 4f electrons of Tm in the core, as those of a trivalent ion, so its 4f moments and levels are left out unless a method treats that shell by name."]}, "notes": ["Tm is calculated as trivalent, with its 4f electrons held in the core, so their moment and levels are left out. Its PAW file is pslibrary's, regenerated by Quantum ESPRESSO 7.5's atomic code with an added f projector that was set by agreement with VASP."], "values": {"volume_Å3_per_atom": 35.52, "density_g_per_cm3": 6.21, "formation_energy_eV_per_atom": -1.017, "band_gap_eV": 1.5, "least_direct_gap_eV": 1.52, "magnetic_order_without_4f_moments": "none"}, "structure": {"cell": {"a": 4.399, "b": 16.737, "c": 11.581}, "sites": [["Cs", "4c", 0, 0.2497, 0.25], ["Tm", "4a", 0, 0, 0], ["Cd", "4c", 0, 0.5418, 0.25], ["Te", "4c", 0, 0.9341, 0.25], ["Te", "8f", 0, 0.3752, 0.5407]], "relaxed_in": "revPBE+D3", "starting_structure": "a measured one from the Crystallography Open Database", "before_relaxation": {"space_group": "Cmcm", "cell": {"a": 4.457, "b": 16.824, "c": 11.696}, "sites": [["Cs", "4c", 0, 0.2519, 0.25], ["Tm", "4a", 0, 0, 0], ["Cd", "4c", 0, 0.5409, 0.25], ["Te", "4c", 0, 0.9363, 0.25], ["Te", "8f", 0, 0.3774, 0.5439]]}}, "measured": ["Measured at an unlisted temperature: a = 4.457 Å, b = 16.824 Å and c = 11.696 Å (Liu et al., Inorganic Chemistry, 2008; COD 4304180). The relaxed volume is 2.8% smaller. In the measured cell, the relaxed fractional coordinates put every atom within 0.06 Å of its measured place."], "notes_on_the_results": {"notes": ["Relaxed CsTmCdTe₃: space group Cmcm, 12 atoms in the primitive cell, 35.52 Å³ per atom, 6.21 g/cm³", "Neighbours: Cs has 8 Te (2 at 3.79, 4 at 3.88 and 2 at 3.97 Å). Tm has 6 Te (4 at 3.07 and 2 at 3.10 Å) [TmTe₆ octahedron, angles 84 to 96°]. Cd has 4 Te (2 at 2.79 and 2 at 2.84 Å) [CdTe₄ tetrahedron, angles 101 to 120°]. Te1 has 2 Cd at 2.84 Å, 2 Tm at 3.10 Å and 2 Cs at 3.79 Å. Te2 has 1 Cd at 2.79 Å, 2 Tm at 3.07 Å and 3 Cs (2 at 3.88 and 1 at 3.97 Å). The shortest Tm–Cd distance is 3.70 Å.", "Formation energy: −1.017 eV per atom, from bcc Cs (space group Im-3m), hcp Tm (space group P6_3/mmc), hcp Cd (space group P6_3/mmc) and trigonal Te (space group P3_121).", "Holding 4f in the core can leave false steps in formation energy against La and Lu, which keep it in the valence. We haven't measured them in revPBE+D3. A frozen 4f shell overstates the lanthanides' contraction. In our r²SCAN tests against measured cells, insulators' volumes were typically 2% too large with Pr or Nd and 1 to 2% too small with Dy to Tm, against 0.5% too large with Y, La or Lu. Tm's empty 4f level may really lie below the conduction band, and narrow the gap.", "Magnetism: no moments survive from a start with parallel spins. Tm's 4f moment is left out, since its 4f electrons are held in the core.", "Band gap (revPBE+D3): 1.50 eV, indirect, from Γ to the zone-boundary point k = (0, 1, 0). The least direct gap is 1.52 eV, at Γ. Spin–orbit coupling, which is left out, may narrow this gap. In our tests on 257 tellurides, pooled over methods from PBE and r²SCAN to hybrids and G₀W₀, it took 0.2 eV off the gap in the median, and up to 0.6. Here k is in the reciprocal axes of the conventional cell."]}, "run_times": {"this_calculation": ["Our DFT code, revPBE+D3 single point (12 atoms, 24 k-points, spin-polarised): 42 s on 4 vCPUs (Intel Xeon).", "Our DFT code, revPBE+D3 relaxation (12 atoms, 24 k-points, 10 steps): 2.8 min on 4 vCPUs (Intel Xeon).", "Our DFT code, revPBE+D3 relaxation (12 atoms, 120 k-points, 3 steps): 16 s on 16 vCPUs (AMD EPYC).", "Our DFT code, revPBE+D3 single point with band energies, 2 runs (12 atoms, 24 k-points): 9 s (bands at 8 k-points) and 20 s (bands at 48 k-points) on 4 vCPUs (AMD EPYC).", "s-dftd3, D3 dispersion energies at several volumes (12 atoms): 1 s on 4 vCPUs (AMD EPYC).", "Together these used 20 vCPU-minutes."]}}